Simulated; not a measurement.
{"formula": "InHCl", "space_group": "I4/mmm", "property": "band gap", "method": {"name": "HSE06, without phonons or spin–orbit coupling, but for the values that name the coupling", "program": "dft", "known_error": "In our tests on 31 oxides and halides of Zn, Cd, Ga, In, Ge, Sn or Sb, HSE06's gap was nearly always narrower than the measured one, by 0.55 eV on average."}, "notes": ["HSE06's band edges were sought on its k-mesh, at points where the ground state's bands lie at or near their edges, and where its own levels pointed to a narrower gap. So a place that symmetry doesn't fix is usually taken from those bands, and is only rough.", "Coordinates of k are in the reciprocal axes of the conventional cell."], "structure": {"cell": {"a": 4.221, "c": 16.441}, "sites": [["In", "4e", 0, 0, 0.139], ["H", "4e", 0, 0, 0.4773], ["Cl", "4e", 0, 0, 0.3099]], "relaxed_in": "r²SCAN+rVV10", "starting_structure": "a calculated one from the Alexandria database"}, "values": {"band_gap_eV": 3.47, "gap_type": "indirect", "valence_top_at": "zone-boundary point k = (0.5, 0, 0.5)", "conduction_bottom_at": "near k = (0.41, 0, 0)", "least_direct_gap_eV": 3.53, "least_direct_gap_at": "near k = (0.45, 0, 0.5)", "band_gap_with_spin_orbit_eV": 3.45}, "ground_state": {"method": "r²SCAN+rVV10", "program": "dft", "energy_above_hull_meV_per_atom": 36, "band_gap_eV": 3.04, "magnetic_order": "none"}, "notes_on_the_results": {"notes": ["At their nearest, the two edges' k-points lie 0.23 Å⁻¹ apart.", "The gap with spin–orbit coupling is HSE06's, less the 0.02 eV that the coupling takes from the gap in r²SCAN on this structure.", "The remaining notes are on the crystal's structure and ground state.", "The crystal's relaxation began in space group P-1 with 6 atoms in the primitive cell, and ended within 0.03 Å of the higher symmetry of space group I4/mmm."]}, "run_times": {"this_property": ["HSE06 single point with band energies (6 atoms, 50 k-points, bands at 10 k-points): 7 s on 16 vCPUs (Intel Xeon).", "r²SCAN single point, 2 runs (6 atoms): 5 s (72 k-points) and 19 s (280 k-points) on 4 vCPUs.", "r²SCAN single point with band energies, 3 runs (6 atoms, 72 k-points): from 8 s (bands at 76 k-points) to 22 s (bands at 198 k-points) on 4 vCPUs, summing to 40 s.", "r²SCAN+SOC single point with band energies (6 atoms, 72 k-points, with a search for the band edges over many further k-points): 17 s on 16 vCPUs (Intel Xeon).", "Together these used 11 vCPU-minutes.", "Of these, the runs added for a study of the band edges with spin–orbit coupling (methods run: r²SCAN, r²SCAN+SOC) used 8.8 vCPU-minutes.", "A calculation may also rest on runs that weren't added for it."]}}